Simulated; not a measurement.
{"formula": "Sr2MnSnCl8", "space_group": "P2/m", "property": "magnetic ground state among collinear orders", "method": {"name": "r²SCAN+U+rVV10 (U = 1.7 eV on Mn)", "program": "dft", "known_error": "On oxides and halides with a U in our tests, it told rightly whether a magnet has a net moment or is an antiferromagnet in 158 of 184, missed measured ordered moments by 0.3 μB on average, and gave an order to 10 of 11 that really have none. Its competing phases and elements may have used any of our builds. Put on one zero, their energies agreed within 0.13 meV per atom in nine of ten, but about one magnetic run in fifty ended in another state."}, "notes": ["The moments are spins alone, and a site's is that within a sphere whose radius is about 0.4 of its atom's shortest bond.", "The values with spin–orbit coupling rest on a further run, with no atom moved and the spins started along c. All the others leave it out.", "In our tests on five chlorides and bromides, the gap in r²SCAN with a U was up to 1.5 eV too narrow."], "caution": "Some of these results are doubtful; see the notes after them.", "structure": {"cell": {"a": 6.28, "b": 8.485, "c": 6.475, "beta": 90.43}, "sites": [["Sr", "2i", 0, 0.2407, 0], ["Mn", "1g", 0.5, 0, 0.5], ["Sn", "1h", 0.5, 0.5, 0.5], ["Cl", "2m", 0.2661, 0, 0.1753], ["Cl", "2n", 0.25, 0.5, 0.1429], ["Cl", "4o", 0.2721, 0.2266, 0.6419]], "relaxed_in": "r²SCAN+U+rVV10 (U = 1.7 eV on Mn)", "starting_structure": "a calculated one from the Alexandria database"}, "values": {"magnetic_order": "antiferromagnetic", "kind_of_order_is_decided_in_this_method": false, "net_moment_μB_per_formula_unit": 0.0, "site_moments_μB": {"Mn": [4.52, -4.52]}, "with_spin_orbit": {"sizes_of_spin_moments_μB": {"Mn": 4.52}}, "without_it_on_the_same_k_points": {"sizes_of_spin_moments_μB": {"Mn": 4.52}}, "list_of_orders": [{"order": "the ground state's order (spins opposed in all of the Mn–Mn pairs at 6.28 Å, none at 6.48 Å and all at 8.49 Å)", "energy_meV_per_magnetic_atom": -0.5}, {"order": "spins opposed in none of the Mn–Mn pairs at 6.28 Å, all at 6.48 Å and all at 8.49 Å", "energy_meV_per_magnetic_atom": -0.4}, {"order": "spins opposed in none of the Mn–Mn pairs at 6.28 Å, none at 6.48 Å and all at 8.49 Å", "energy_meV_per_magnetic_atom": -0.3}, {"order": "spins opposed in all of the Mn–Mn pairs at 6.28 Å, all at 6.48 Å and all at 8.49 Å", "energy_meV_per_magnetic_atom": -0.3}, {"order": "parallel spins", "energy_meV_per_magnetic_atom": 0}]}, "ground_state": {"method": "r²SCAN+U+rVV10", "program": "dft", "energy_above_hull_meV_per_atom": 78}, "notes_on_the_results": {"notes": ["By their coarse meshes of k-points, the list's energies can be several meV off.", "The lowest orders that were compared lie within 1 meV per magnetic atom of each other, so in this method the crystal would order only below about 10 K, if at all, unless other pairs of spins couple more strongly.", "The magnetic order is undecided, since the lowest states are too close to rank with confidence. One of them has a net moment of 5.0 μB per formula unit, and the values are for another. Spins are opposed in all of the Mn–Mn pairs at 6.28 Å and in none at 6.48 Å. The spins form alternating (110) layers, 5.0 Å apart. With its spins parallel, the net moment is 5.00 μB per formula unit, which counts the spin outside the spheres too.", "This is the lowest state found from eight collinear starts. The list's distances and energies, per Mn, are from rougher runs with fewer k-points, on the structure relaxed from parallel spins. With the full k-points, and relaxed only where that promised a gain, this state lies 0.5 meV per Mn below parallel spins. Relaxing this order promised next to no gain, so its structure is the one to which the parallel start relaxed. The list leaves out further states, from −0.2 up."]}}